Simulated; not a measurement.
{"formula": "La8PtSe4S3", "space_group": "R-3m", "property": "Bader charges", "method": {"name": "r²SCAN+rVV10, with Bader's analysis of the density", "program": "our DFT code", "known_error": "In our tests on over 100 crystals, our DFT code's and VASP's mean charges of an element differed by 0.01 e in the median, and by about 0.3 e at most, in perchlorates, where our DFT code's match a calculation with all the electrons."}, "notes": ["A Bader charge is not an oxidation state: in a salt it's usually smaller, and in an alloy it also counts how the atoms share the space.", "Our own script averages the atoms' charges, and gives any maximum of the density on a bond between two like atoms of a non-metal or metalloid to those atoms.", "Electrons between the atoms, as in an electride, count as an atom's unless the density has a maximum there.", "The values leave out spin–orbit coupling."], "structure": {"cell": {"a": 8.463, "c": 20.982}, "sites": [["La", "6c", 0, 0, 0.255], ["La", "18h", 0.167, 0.833, 0.5876], ["Pt", "3a", 0, 0, 0], ["Se", "3b", 0, 0, 0.5], ["Se", "9d", 0.5, 0, 0.5], ["S", "9e", 0.5, 0, 0]], "relaxed_in": "r²SCAN+rVV10", "starting_structure": "a calculated one from the Alexandria database"}, "values": {"mean_charges_e": {"La": 1.58, "Pt": -2.09, "Se": -1.46, "S": -1.57}, "mean_basin_volumes_Å3": {"La": 22.9, "Pt": 35.2, "Se": 32.6, "S": 28.5}}, "ground_state": {"method": "r²SCAN+rVV10", "program": "our DFT code", "energy_above_hull_meV_per_atom": 10, "magnetic_order": "none"}, "run_times": {"this_property": ["Our DFT code, r²SCAN+rVV10 single point with Bader charges (16 atoms, 8×8×8 k-mesh): 35 s on 16 vCPUs (AMD EPYC)."]}}